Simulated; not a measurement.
{"formula": "La2TlGe2", "space_group": "P4/mbm", "property": "plasma frequency and Fermi velocity", "method": {"name": "r²SCAN", "program": "The DFT code and BoltzTraP2 26.3.1", "known_error": "In our tests on 28 metals, its plasma frequencies missed the measured ones by 13% in the median and were mostly too high, most of all in the magnets Fe and FeSn, at 1.7 and 2.6 times the measured."}, "notes": ["BoltzTraP2 interpolated the bands from 90 irreducible k-points. The sums over the Fermi surface are at 300 K, without spin–orbit coupling. The plasma frequency is Drude's, unscreened. All electrons are taken to have one mean free path λ, which isn't calculated. Correlations that make electrons heavier are left out."], "structure": {"cell": {"a": 7.896, "c": 4.357}, "sites": [["La", "4g", 0.1815, 0.6815, 0], ["Tl", "2b", 0, 0, 0.5], ["Ge", "4h", 0.388, 0.888, 0.5]], "relaxed_in": "r²SCAN", "starting_structure": "a calculated one from the Alexandria database"}, "values": {"plasma_frequency_eV": 3.36, "rms_fermi_velocity_1e5_m_per_s": 5.44, "resistivity_times_mean_free_path_1e-16_ohm_m2": 25.6, "lowest_plasma_frequency_eV": 2.71, "highest_plasma_frequency_eV": 4.39, "resistivity_times_mean_free_path_along_best_axis_1e-16_ohm_m2": 13.9, "resistivity_times_mean_free_path_along_worst_axis_1e-16_ohm_m2": 44.2}, "ground_state": {"method": "r²SCAN", "program": "dft", "energy_above_hull_meV_per_atom": 0, "magnetic_order": "none"}, "notes_on_the_results": {"notes": ["The plasma frequency is 2.71 eV in the ab plane and 4.39 along c, with a root mean square of 3.36. On their own k-mesh, these sums have 0.40 states per eV and atom at the Fermi level.", "The resistivity times λ is 44.2 × 10⁻¹⁶ Ω m² in the ab plane and 13.9 along c, with a harmonic mean of 25.6."]}, "run_times": {"this_property": ["r²SCAN single point with band energies (10 atoms, 160 k-points, bands at 40 k-points): 25 s on 4 vCPUs (Intel Xeon).", "r²SCAN single point with band energies, 2 runs (10 atoms, 160 k-points): 6 s (bands at 90 k-points) and 29 s (bands at 320 k-points) on 16 vCPUs.", "BoltzTraP2, band interpolation and Boltzmann transport, 2 runs (10 atoms): 6 s (6 bands, 40 irreducible k-points) and 6 s (7 bands, 90 irreducible k-points) on 4 vCPUs (AMD EPYC).", "Together these used 12 vCPU-minutes."]}}